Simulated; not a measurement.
{"material": "amorphous SiO₂/largely crystalline HfO₂ with an oxide layer of 50% Ca and 50% Ta", "family": "dipole layers between amorphous silica and largely crystalline hafnia", "design": {"dopant": "Ta", "codopant": "Ca", "share": 50}, "added_cations_1e14_per_cm2": {"Ca": 3.63, "Ta": 3.63}, "method": "Learned potentials made this structure. NEP89 quenched the two films, and PET-MAD relaxed them, and then, with every mass set to 25 u, melted the middle of the stack at 5000 K, held it at 3200 K for 4.5 ps, cooled it to 1400 K in 9 ps and then to 100 K, and relaxed it. r²SCAN at 500 eV (PAW, Γ point, dipole correction) then relaxed it for up to 12 steps, towards 0.12 eV/Å. Atoms tagged 0 stayed where the potentials put them, and those tagged 2 moved as one body. The undoped stacks' and crystalline oxides' values were calculated beforehand in the DFT code, with the same PAW files. A threshold shift is the vacuum step of a blank, which is the same stack with a layer of HfO₂, less this stack's.", "check_against_measurements": "This method missed its check: for six elements, differences between mean shifts were 0.32 V off, where 0.25 was allowed and predicting no change gives 0.44. That supports a large change's direction, and not its size. The other quantities are unchecked. No measured shift was compared for Ca.", "limits": "There is no silicon channel, gate metal or fixed charge, and the layer was put at the interface by hand. The potentials have no explicit long-range electrostatics. PET-MAD's energies favour large dipoles more than r²SCAN's do, so it probably exaggerates differences between layers. The slab's free faces can set its gap. The melt's height is fixed by an assumed volume for each oxide, which the added thickness mostly repeats.", "note": "This is one small glass. Its step scatters from glass to glass by 0.6 to 1.2 V, depending on the layer, so only the mean of many is a prediction. A state's shares are as the DFT code divides it among the atoms, and another division would give other shares.", "zero_of_the_shifts": "The blank only adds HfO₂ to HfO₂, which should shift nothing, yet its vacuum step lies 0.26 ± 0.05 V from that of the stack with no layer, for an unknown cause. So the zero of these shifts is unsure by about that much, and those from the blank were mostly more negative than the measured ones.", "threshold_shift_of_all_cells_V": {"mean": -0.554, "standard_error": 0.076, "cells": 128, "mean_from_the_stack_with_no_layer": -0.289}, "r2SCAN": {"vacuum_step_hafnia_less_silica_eV": 0.527, "slab_gap_eV": 3.407, "highest_filled_state_shares": {"Si": 0.0, "O": 0.94, "Hf": 0.05, "Ca": 0.0, "Ta": 0.0}, "lowest_empty_state_shares": {"Si": 0.18, "O": 0.68, "Hf": 0.0, "Ca": 0.13, "Ta": 0.01}, "threshold_shift_V": -2.035, "largest_force_left_eV_per_angstrom": 0.075, "dopants": {"Ca": {"effective_coordination_number": 4.43, "oxygen_bond_angstrom": 2.336, "share_of_its_oxygens_on_Si": 0.44, "share_of_its_oxygens_on_Hf": 0.5}, "Ta": {"effective_coordination_number": 5.13, "oxygen_bond_angstrom": 1.952, "share_of_its_oxygens_on_Si": 0.21, "share_of_its_oxygens_on_Hf": 0.58}}, "Si_O_Si_bridges": 44, "oxygens_on_one_Si": 8, "O_O_bonds": 0}, "structure_from_the_learned_potentials": {"cell_angstrom": [10.5, 10.5, 29.0], "elements": "Si O O O O O O Si O Si O O Si O Si Si O O O O O O O Si O Si Si Si O Si O O Si O Si O O O Si Si O O O O O O Si Si O O O O O O Si Si O O O O O Si Si O O O O Si O Si O Si O Hf Hf O Hf Hf Hf O O Hf Hf O O Hf Hf O Hf O O O O O O O Hf O Hf Hf O O O Hf O O O O O O Hf O O Hf O O O Hf O O O Hf O O O Hf O Hf O O O O O O O Hf Hf O Hf Hf O O O O Ca O O O Ta O O O Ca O Ta Ta O O Ta O Ca O Ca O O O", "tags": "0001010101010001011001101010100111000001011010011110001100101100101111101222212122212212112121222111122122112211111112222221122111212121122121111111111111111111111111", "positions_angstrom": [[4.192, 7.309, 6.126], [10.113, 2.678, 6.802], [5.676, 0.878, 5.004], [2.512, 6.927, 14.996], [7.445, 2.252, 6.509], [8.12, 9.252, 12.964], [2.158, 2.069, 6.28], [6.675, 8.528, 12.773], [2.629, 6.923, 5.898], [5.247, 10.048, 10.574], [1.363, 6.406, 8.226], [1.47, 8.391, 12.771], [7.486, 5.762, 8.46], [6.693, 7.176, 8.347], [5.198, 10.013, 5.823], [7.854, 0.392, 9.456], [8.448, 8.192, 6.259], [7.466, 5.316, 10.044], [0.484, 7.419, 10.47], [10.499, 6.681, 5.858], [5.989, 3.708, 5.136], [7.567, 4.849, 12.644], [2.789, 6.369, 10.642], [3.377, 1.341, 7.076], [10.14, 9.645, 11.362], [1.363, 6.176, 6.598], [8.997, 10.331, 12.188], [5.959, 2.256, 5.886], [6.006, 8.111, 14.12], [1.162, 3.162, 6.962], [6.44, 9.789, 6.844], [0.032, 2.231, 15.118], [1.346, 6.212, 9.859], [8.191, 0.668, 11.027], [8.837, 1.728, 7.106], [5.156, 6.067, 5.766], [8.263, 9.516, 8.662], [6.666, 4.734, 7.506], [5.213, 7.354, 8.964], [9.817, 0.848, 14.747], [4.788, 8.552, 5.22], [3.37, 3.843, 10.481], [4.865, 5.842, 9.382], [4.737, 2.256, 6.986], [6.22, 0.386, 9.575], [1.644, 3.34, 8.517], [6.424, 5.077, 5.912], [6.943, 1.564, 15.408], [5.788, 9.781, 12.085], [1.281, 4.67, 15.84], [3.973, 0.531, 10.902], [8.926, 6.031, 7.777], [8.643, 1.626, 8.714], [3.774, 10.405, 6.492], [4.029, 5.311, 10.65], [6.821, 5.698, 11.548], [4.245, 7.67, 7.723], [7.83, 5.786, 5.411], [4.956, 8.58, 9.982], [1.404, 4.589, 6.275], [1.904, 9.695, 10.355], [2.525, 0.661, 10.107], [8.938, 6.659, 6.266], [8.978, 0.225, 6.494], [6.631, 2.256, 13.941], [2.813, 1.052, 8.573], [0.86, 4.718, 10.418], [1.835, 3.432, 10.092], [1.64, 1.918, 10.69], [0.952, 8.738, 11.295], [6.867, 7.329, 11.679], [8.029, 9.513, 7.052], [2.702, 6.846, 17.96], [9.645, 1.532, 23.57], [4.397, 9.365, 22.469], [0.898, 7.926, 23.993], [6.146, 1.53, 23.57], [9.925, 0.54, 19.871], [9.645, 6.781, 23.568], [4.338, 9.549, 20.324], [2.647, 8.248, 22.176], [7.895, 9.368, 22.472], [2.646, 6.778, 23.566], [4.398, 4.361, 20.401], [0.892, 5.485, 23.935], [0.896, 4.114, 22.467], [9.704, 5.687, 19.814], [7.891, 5.488, 23.942], [2.707, 0.498, 19.854], [4.798, 5.988, 16.08], [7.897, 2.68, 23.996], [6.119, 9.598, 18.49], [6.146, 3.0, 22.18], [9.769, 9.668, 18.436], [7.897, 7.929, 23.996], [4.395, 7.926, 23.995], [7.894, 4.118, 22.47], [6.096, 4.426, 18.345], [6.326, 7.427, 16.019], [5.95, 0.416, 19.945], [4.355, 6.79, 20.03], [2.646, 2.998, 22.175], [4.394, 2.677, 23.994], [4.438, 8.243, 18.639], [7.891, 0.238, 23.944], [9.634, 0.279, 21.985], [6.458, 2.134, 19.14], [6.189, 7.131, 18.24], [0.898, 2.676, 23.994], [2.641, 0.274, 21.984], [2.581, 5.571, 19.794], [4.6, 8.624, 16.635], [1.018, 6.91, 19.915], [3.89, 0.004, 16.595], [8.962, 1.938, 18.788], [7.919, 6.937, 20.094], [2.449, 1.424, 16.227], [0.896, 9.364, 22.468], [9.644, 8.252, 22.181], [6.141, 0.277, 21.984], [0.892, 0.235, 23.937], [4.396, 4.115, 22.467], [2.642, 5.524, 21.983], [9.209, 4.639, 18.028], [3.056, 9.826, 14.752], [6.146, 6.778, 23.569], [6.14, 5.527, 21.983], [6.202, 5.803, 19.855], [1.007, 9.587, 20.314], [9.677, 7.142, 18.327], [4.396, 0.235, 23.94], [1.106, 1.579, 19.648], [6.147, 8.251, 22.181], [7.476, 5.887, 15.554], [9.633, 5.528, 21.983], [4.579, 3.066, 18.89], [7.977, 8.483, 18.632], [9.645, 3.002, 22.181], [2.646, 1.529, 23.567], [0.884, 8.342, 18.464], [4.395, 5.484, 23.939], [5.533, 0.751, 15.631], [7.918, 4.317, 20.228], [0.867, 4.458, 20.317], [9.547, 6.205, 16.293], [0.197, 10.019, 14.662], [2.58, 2.371, 13.548], [8.328, 0.705, 15.414], [1.947, 2.857, 15.198], [7.891, 9.95, 20.3], [7.168, 2.788, 16.486], [2.687, 9.554, 18.23], [5.999, 4.406, 14.946], [7.942, 8.359, 16.659], [7.859, 3.336, 18.317], [1.652, 8.607, 14.734], [3.099, 4.357, 18.147], [5.196, 5.285, 11.773], [2.997, 5.556, 16.371], [3.651, 3.858, 15.541], [8.109, 2.811, 12.371], [4.267, 1.734, 20.484], [4.306, 0.959, 13.478], [0.781, 8.177, 16.378], [9.415, 1.086, 13.115], [4.101, 1.167, 18.218]]}, "structure_after_r2SCAN": {"cell_angstrom": [10.5, 10.5, 29.0], "elements": "Si O O O O O O Si O Si O O Si O Si Si O O O O O O O Si O Si Si Si O Si O O Si O Si O O O Si Si O O O O O O Si Si O O O O O O Si Si O O O O O Si Si O O O O Si O Si O Si O Hf Hf O Hf Hf Hf O O Hf Hf O O Hf Hf O Hf O O O O O O O Hf O Hf Hf O O O Hf O O O O O O Hf O O Hf O O O Hf O O O Hf O O O Hf O Hf O O O O O O O Hf Hf O Hf Hf O O O O Ca O O O Ta O O O Ca O Ta Ta O O Ta O Ca O Ca O O O", "tags": "0001010101010001011001101010100111000001011010011110001100101100101111101222212122212212112121222111122122112211111112222221122111212121122121111111111111111111111111", "positions_angstrom": [[4.192, 7.309, 6.126], [10.113, 2.678, 6.802], [5.676, 0.878, 5.004], [2.948, 7.012, 14.947], [7.445, 2.252, 6.509], [8.265, 9.301, 12.948], [2.158, 2.069, 6.28], [6.839, 8.544, 12.754], [2.629, 6.923, 5.898], [5.302, 10.033, 10.597], [1.363, 6.406, 8.226], [1.721, 8.38, 12.724], [7.486, 5.762, 8.46], [6.693, 7.176, 8.347], [5.198, 10.013, 5.823], [7.9, 0.391, 9.488], [8.448, 8.192, 6.259], [7.502, 5.309, 10.03], [0.558, 7.408, 10.494], [10.499, 6.681, 5.858], [5.989, 3.708, 5.136], [7.626, 4.89, 12.64], [2.843, 6.354, 10.619], [3.377, 1.341, 7.076], [10.279, 9.624, 11.358], [1.363, 6.176, 6.598], [9.166, 10.361, 12.177], [5.959, 2.256, 5.886], [6.268, 8.077, 14.12], [1.162, 3.162, 6.962], [6.44, 9.789, 6.844], [0.445, 2.338, 14.926], [1.39, 6.198, 9.869], [8.324, 0.674, 11.025], [8.837, 1.728, 7.106], [5.156, 6.067, 5.766], [8.263, 9.516, 8.662], [6.666, 4.734, 7.506], [5.213, 7.354, 8.964], [10.233, 0.924, 14.649], [4.788, 8.552, 5.22], [3.439, 3.835, 10.428], [4.883, 5.826, 9.334], [4.737, 2.256, 6.986], [6.276, 0.389, 9.612], [1.644, 3.34, 8.517], [6.424, 5.077, 5.912], [7.395, 1.642, 15.393], [5.901, 9.772, 12.082], [1.738, 4.761, 15.788], [4.049, 0.541, 10.892], [8.926, 6.031, 7.777], [8.643, 1.626, 8.714], [3.774, 10.405, 6.492], [4.087, 5.305, 10.63], [6.882, 5.73, 11.538], [4.245, 7.67, 7.723], [7.83, 5.786, 5.411], [4.978, 8.58, 9.981], [1.404, 4.589, 6.275], [2.01, 9.669, 10.312], [2.594, 0.654, 10.122], [8.938, 6.659, 6.266], [8.978, 0.225, 6.494], [7.066, 2.316, 13.918], [2.813, 1.052, 8.573], [0.917, 4.698, 10.436], [1.9, 3.418, 10.088], [1.697, 1.912, 10.697], [1.094, 8.722, 11.3], [6.986, 7.361, 11.628], [8.029, 9.513, 7.052], [3.17, 6.95, 17.916], [10.212, 1.646, 23.524], [4.964, 9.48, 22.422], [1.465, 8.04, 23.947], [6.713, 1.644, 23.524], [10.476, 0.646, 19.827], [10.212, 6.896, 23.522], [4.907, 9.679, 20.269], [3.214, 8.363, 22.13], [8.462, 9.482, 22.426], [3.213, 6.892, 23.52], [4.96, 4.473, 20.343], [1.46, 5.6, 23.889], [1.463, 4.229, 22.421], [10.262, 5.787, 19.769], [8.458, 5.602, 23.896], [3.254, 0.626, 19.817], [5.251, 6.068, 16.06], [8.464, 2.794, 23.95], [6.687, 9.696, 18.454], [6.713, 3.115, 22.134], [10.306, 9.775, 18.389], [8.464, 8.044, 23.95], [4.962, 8.041, 23.948], [8.461, 4.232, 22.424], [6.637, 4.536, 18.286], [6.798, 7.491, 16.012], [6.542, 0.518, 19.914], [4.889, 6.908, 19.979], [3.213, 3.112, 22.129], [4.961, 2.791, 23.948], [4.993, 8.374, 18.616], [8.458, 0.353, 23.898], [10.201, 0.393, 21.939], [6.975, 2.218, 19.039], [6.706, 7.221, 18.192], [1.465, 2.791, 23.948], [3.208, 0.388, 21.938], [3.122, 5.683, 19.759], [5.115, 8.751, 16.613], [1.559, 7.027, 19.917], [4.305, 0.095, 16.553], [9.497, 2.044, 18.757], [8.461, 7.036, 20.026], [2.86, 1.494, 16.067], [1.463, 9.479, 22.422], [10.212, 8.367, 22.134], [6.708, 0.392, 21.938], [1.46, 0.35, 23.891], [4.963, 4.23, 22.421], [3.21, 5.638, 21.937], [9.72, 4.764, 17.962], [3.521, 9.894, 14.67], [6.713, 6.893, 23.523], [6.707, 5.641, 21.936], [6.731, 5.898, 19.809], [1.561, 9.7, 20.26], [10.249, 7.248, 18.29], [4.963, 0.35, 23.894], [1.649, 1.687, 19.592], [6.714, 8.366, 22.135], [7.929, 5.963, 15.481], [10.2, 5.642, 21.937], [5.117, 3.169, 18.832], [8.535, 8.582, 18.587], [10.212, 3.117, 22.134], [3.213, 1.643, 23.521], [1.434, 8.453, 18.46], [4.962, 5.599, 23.893], [5.98, 0.845, 15.62], [8.462, 4.406, 20.168], [1.418, 4.569, 20.255], [9.962, 6.38, 16.249], [0.629, 10.114, 14.54], [3.004, 2.533, 13.436], [8.774, 0.768, 15.383], [2.373, 2.97, 15.101], [8.461, 10.055, 20.251], [7.661, 2.88, 16.438], [3.23, 9.665, 18.202], [6.43, 4.478, 14.935], [8.473, 8.38, 16.602], [8.397, 3.443, 18.277], [2.097, 8.696, 14.673], [3.624, 4.477, 18.1], [5.258, 5.342, 11.737], [3.452, 5.646, 16.344], [4.091, 3.934, 15.48], [8.533, 2.965, 12.416], [4.837, 1.832, 20.404], [4.725, 1.117, 13.513], [1.314, 8.385, 16.348], [9.698, 1.11, 13.042], [4.516, 1.347, 18.094]]}, "run_times": ["melt and quench of 2 cells with the learned potential PET-MAD, 64 runs (166 atoms): 2,098 to 5,606 s each on 4 vCPUs (AMD EPYC, Intel Xeon).", "r²SCAN relaxation, 128 runs (166 atoms): 123 to 838 s each on 16 vCPUs (AMD EPYC, Intel Xeon).", "HSE06 single point, 4 runs (166 atoms): 647 to 908 s each on 16 vCPUs (AMD EPYC, Intel Xeon)."]}